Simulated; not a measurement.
{"formula": "BaYb2Si3O10", "space_group": "P2_1/m", "property": "Bader charges", "method": {"name": "r²SCAN, with Bader's analysis of the density", "program": "our DFT code", "known_error": "In our tests on over 100 crystals, our DFT code's and VASP's mean charges of an element differed by 0.01 e in the median, and by about 0.3 e at most, in perchlorates, where our DFT code's match a calculation with all the electrons."}, "notes": ["Sites are numbered by element in the order of the structure's list, and are given only where an element's atoms differ by 0.05 e or more.", "A Bader charge is not an oxidation state: in a salt it's usually smaller, and in an alloy it also counts how the atoms share the space.", "Our own script averages the atoms' charges, and gives any maximum of the density on a bond between two like atoms of a non-metal or metalloid to those atoms.", "The values leave out spin–orbit coupling.", "The remaining notes are on the crystal's structure and ground state.", "r²SCAN binds trivalent Yb too weakly, by about 0.6 eV for each Yb atom beyond its usual error, and divalent YbCl₂ by 0.4, in our tests against measurement. It also puts Yb's filled 4f levels too high, which narrows the gap of a compound of divalent Yb or closes it.", "Beside the open 4f shell of trivalent Ce, Eu or Yb, the gap in r²SCAN usually opens at the 4f levels, and was 4 to 8 times too narrow in our tests on five oxides.", "With spin–orbit coupling a gap in r²SCAN is usually too narrow, so it needn't be nearer the real one than the gap without.", "r²SCAN can choose the wrong magnetic order, or give one to a crystal that really has none."], "structure": {"cell": {"a": 5.387, "b": 12.106, "c": 6.797, "beta": 106.64}, "sites": [["Ba", "2e", 0.2392, 0.25, 0.4829], ["Yb", "4f", 0.1557, 0.5998, 0.18], ["Si", "2e", 0.4197, 0.25, 0.0143], ["Si", "4f", 0.3047, 0.5589, 0.7107], ["O", "2e", 0.1248, 0.25, 0.8666], ["O", "2e", 0.6349, 0.25, 0.8908], ["O", "4f", 0.1038, 0.5486, 0.8515], ["O", "4f", 0.1596, 0.6195, 0.4973], ["O", "4f", 0.4379, 0.0574, 0.6909], ["O", "4f", 0.453, 0.1422, 0.1653]], "relaxed_in": "r²SCAN", "starting_structure": "a measured one from the Crystallography Open Database"}, "values": {"mean_charges_e": {"Ba": 1.67, "Yb": 2.23, "Si": 3.32, "O": -1.61}, "charges_of_unlike_sites_e": {"O1": -1.59, "O2": -1.58, "O3": -1.58, "O4": -1.58, "O5": -1.59, "O6": -1.7}, "mean_basin_volumes_Å3": {"Ba": 24.7, "Yb": 12.5, "Si": 2.8, "O": 15.4}}, "ground_state": {"method": "r²SCAN", "program": "our DFT code", "energy_above_hull_meV_per_atom": 0, "magnetic_order": "antiferromagnetic"}, "run_times": {"this_property": ["Our DFT code, r²SCAN single point with Bader charges (32 atoms, 105 k-points, spin-polarised): 6.0 min on 16 vCPUs (AMD EPYC)."]}}